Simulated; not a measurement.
{"formula": "CsIn2NpCl6", "space_group": "R3", "property": "magnetic ordering temperature, exchange couplings and magnons", "method": {"name": "r²SCAN+U (U = 1 eV on Np) fit to collinear orders' energies, with a classical Monte Carlo", "program": "The DFT code and UppASD 6.0.2", "known_error": "Our tests had too few crystals with such spins to give its error."}, "notes": ["These values belong to the calculated collinear order, which may well not be the real one, and another order would have others.", "The couplings are from the energies of collinear orders, with the relaxed crystal held. 10 runs were made, in cells of up to 40 atoms. The k-meshes have 12 to 18 points.", "The remaining notes are on the crystal's structure and ground state.", "The ground state's moments on neptunium are the spins alone, without the orbital moments that spin–orbit coupling brings. The real moments on neptunium, and their order, may be quite different, or they may vanish.", "r²SCAN+U can choose the wrong magnetic order, or give one to a crystal that really has none."], "caution": "Some of these results are doubtful; see the notes after them.", "values": {"curie_temperature_K": null}, "structure": {"cell": {"a": 8.08, "c": 19.556}, "sites": [["Cs", "3a", 0, 0, 0], ["In", "3a", 0, 0, 0.2225], ["In", "3a", 0, 0, 0.7352], ["Np", "3a", 0, 0, 0.5259], ["Cl", "9b", 0.0731, 0.3504, 0.1225], ["Cl", "9b", 0.1013, 0.707, 0.2901]], "relaxed_in": "r²SCAN+U (U = 1 eV on Np)", "starting_structure": "a calculated one from the Alexandria database"}, "ground_state": {"method": "r²SCAN+U", "program": "dft", "energy_above_hull_meV_per_atom": 63, "magnetic_order": "ferromagnetic", "kind_of_order_is_decided_in_this_method": false}, "notes_on_the_results": {"notes": ["Because of the f moments of Np, none of the figures below is given as a value.", "They are fitted to E = −Σ J e·e over pairs of unit vectors, so a positive J favours parallel spins. There are 2 couplings, out to 8.1 Å, which take in those of longer bonds. The fit misses the energies by 0.00 meV per spin, where those energies span 0.03 meV per spin. The spins are Np 4.0 μB, by the orders' net moments. Spin–orbit coupling is left out, and the functional describes the f moments of Np badly, so what follows may be far from the truth.", "No coupling reaches 0.01 meV, so its spins are as good as free, and there are no values.", "The remaining notes are on the crystal's structure and ground state.", "The magnetic order is undecided, since the lowest states are too close to rank with confidence. The spins lie 8.0 Å or more apart and hardly couple, so they would be paramagnetic at all but the lowest temperatures."]}, "run_times": {"this_property": ["r²SCAN+U single point, 8 runs (spin-polarised): from 49 s (20 atoms, 18 k-points) to 4.8 min (40 atoms, 12 k-points) on 16 vCPUs (Intel Xeon), summing to 20 min.", "r²SCAN+U single point, 2 runs (20 atoms, 16 k-points, spin-polarised): 79 s to 1.8 min each on 4 vCPUs (Intel Xeon).", "Together these used 5.5 vCPU-hours."]}}